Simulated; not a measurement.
{"formula": "Na3La9O3(BO3)8", "space_group": "P-62m", "property": "spin–orbit splittings at the band edges", "method": {"name": "r²SCAN with spin–orbit coupling", "program": "dft", "known_error": "In our tests on 11 semiconductors with no atom heavier than tellurium, r²SCAN's split-off energies were typically 5% under the measured ones (in Carrier and Wei, arXiv:cond-mat/0403409), while its gaps are usually too narrow, and its spin splittings have had only one test against measurement (Sakano et al., arXiv:1205.3005)."}, "notes": ["The bands, and so the gap, were made self-consistent with spin–orbit coupling, with no atom moved.", "The remaining notes are on the crystal's structure and ground state.", "The gap in r²SCAN is typically 20 to 30% too narrow, by our tests."], "values": {"r²SCAN_gap_without_the_coupling_eV": 4.54, "r²SCAN_gap_with_the_coupling_eV": 4.55, "valence_top_at": "Γ", "conduction_bottom_at": "Γ", "valence_spin_splitting_meV": 0, "valence_spin_splitting_coefficient_α_eV_Å": "under 0.05", "conduction_spin_splitting_meV": 0, "conduction_spin_splitting_coefficient_α_eV_Å": "under 0.05"}, "structure": {"cell": {"a": 8.901, "c": 8.697}, "sites": [["Na", "3f", 0.3342, 0, 0], ["La", "3g", 0.2832, 0, 0.5], ["La", "6i", 0.652, 0, 0.2331], ["B", "2c", "1/3", "2/3", 0], ["B", "2e", 0, 0, 0.2081], ["B", "4h", "1/3", "2/3", 0.3227], ["O", "3g", 0.7427, 0, 0.5], ["O", "6i", 0.1552, 0, 0.2106], ["O", "6j", 0.1833, 0.6781, 0], ["O", "12l", 0.1794, 0.5134, 0.3169]], "relaxed_in": "r²SCAN", "starting_structure": "a measured one from the Crystallography Open Database"}, "ground_state": {"method": "r²SCAN", "program": "dft", "energy_above_hull_meV_per_atom": 0, "magnetic_order": "none"}, "notes_on_the_results": {"notes": ["Without the coupling, neither edge is a threefold level that lies clear of the other bands, so no split-off energy is given.", "Spins at the valence edge: the band's two branches lie within 1 meV of each other. Near Γ they have no splitting that is linear in k, or one with a coefficient under 0.05 eV Å.", "Spins at the conduction edge: the band's two branches lie within 1 meV of each other. Near Γ they have no splitting that is linear in k, or one with a coefficient under 0.05 eV Å."]}, "run_times": {"this_property": ["r²SCAN+SOC single point with band energies (47 atoms, 3×3×3 k-mesh, with a search for the band edges over many further k-points): 2.1 min on 16 vCPUs (AMD EPYC)."]}}